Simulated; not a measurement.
{"formula": "GaAl3N4", "space_group": "Pm", "property": "point defect", "of": {"defect": "Ga on Al's site", "site": ["Al", "1a", 0.4985, 0, 0.3346]}, "method": {"name": "r²SCAN supercell at one k-point, searched from several starting structures in PBEsol, corrected for its size, and set against HSE06's band edges", "program": "VASP 6.6.1, with our DFT code for the band edges and the permittivity, and pydefect 0.10.1 for the correction", "known_error": "This sort of defect wasn't checked systematically, but donors' levels deeper than 0.1 eV were 0.4 eV from measured ones on average, and anion vacancies' 0.6 eV; formation energies were 0.5 eV off for Schottky and Frenkel pairs, nearly all in halides, and a like calculation of neutral oxygen vacancies was 0.8 eV off."}, "notes": ["N₂ is taken as no richer than at 1000 K and 1 bar, and all else is at 0 K.", "An electron that might trap itself beside it wasn't sought. Only the nearest neighbours are listed, so longer bonds may be left out. HSE06 often makes so wide a gap too narrow, by a few tenths of an eV or, in the widest, by over 2 eV, so levels may lie further from one edge or both than is given, and one just inside the true gap may be missed. The edges' error also passes into the formation energies of charged states, and of those with a shallow or localised carrier.", "The remaining notes are on the crystal's structure and ground state.", "The gap in r²SCAN is typically 20 to 30% too narrow, by our tests."], "caution": "Some of these results are doubtful; see the notes after them.", "structure": {"cell": {"a": 5.038, "b": 3.125, "c": 5.411, "beta": 90.04}, "sites": [["Ga", "1a", 0, 0, 0], ["Al", "1a", 0.4985, 0, 0.3346], ["Al", "1b", 0.4988, 0.5, 0.8313], ["Al", "1b", 0.9992, 0.5, 0.4989], ["N", "1a", 0.3888, 0, 0.9999], ["N", "1a", 0.8761, 0, 0.3403], ["N", "1b", 0.3768, 0.5, 0.4991], ["N", "1b", 0.8741, 0.5, 0.8255]], "relaxed_in": "r²SCAN", "starting_structure": "a calculated one from the Materials Project"}, "values": {"host_band_gap_eV": 4.93, "stable_charges": [0], "transition_levels": [], "formation_energy_with_fermi_level_at_valence_band_top_eV": {"0": 0.06}, "formation_energy_with_fermi_level_in_mid_gap_eV": 0.06, "growth_for_these_energies": {"favours_the_defect": "most", "chemical_potentials_from_elements_at_0_K_eV": {"Ga": 0.0, "Al": -1.96}, "in_equilibrium_with": ["solid GaN from the Materials Project"]}}, "ground_state": {"method": "r²SCAN", "program": "our DFT code", "energy_above_hull_meV_per_atom": 4, "magnetic_order": "none"}, "notes_on_the_results": {"notes": ["Charges from +2 to −2 were calculated, in a supercell of 64 atoms whose images lie 9.7 Å apart. There, at one mean-value k-point, away from Γ, VASP relaxed 17 defect structures with PBEsol, and then, with r²SCAN, the best at each charge that the defect held. A relaxation stops, often at its first step in the second functional, once it is predicted to gain under 4 meV more in the first or 8 meV in the second, and that gain is counted. One that runs out of steps may have up to 50 meV left. The size correction (after Kumagai and Oba) uses a static permittivity of 8.1 to 9.4 by axis. Of three sites it is on the one that is lowest at a charge of 0, by 0.03 and 0.07 eV in PBEsol. Its other charges were started only there, and on another site its levels may differ.", "Aligned by the mean electrostatic potential, HSE06's valence-band top lies 0.64 eV below r²SCAN's, and its conduction-band bottom 0.13 eV above r²SCAN's, whose gap is 4.16 eV with the supercell's settings. Unless it is said below, a deep level stays put while those edges move, so its depth changes by that edge's shift.", "The defect is neutral at every Fermi level, with no level in the gap.", "At a charge of 0, it has 4 N at 1.96 Å, where Al had 4 N at 1.90 Å.", "These energies put the crystal 4 meV per atom above its competing phases of other formulas, which is within the functional's error, so it is taken as level with them, which narrows the chemical potentials' range or fixes them.", "With the Fermi level at the valence-band top, the formation energy is 11.49 eV at a charge of −2. By these runs that charge is never stable, and in a larger cell the defect may not keep it.", "Another form of this crystal is 3 meV per atom lower, so this one may be unstable to a distortion that this supercell can't hold."]}, "run_times": {"this_property": ["Our DFT code, r²SCAN single point (8 atoms, 108 k-points): 5 s on 4 vCPUs (AMD EPYC 9R45).", "Our DFT code, HSE06 single point with band energies (8 atoms, 72 k-points, bands at 2 k-points): 32 s on 16 vCPUs (Intel Xeon).", "Our DFT code, r²SCAN single point with band energies (8 atoms, 216 k-points, bands at 4 k-points): 9 s on 4 vCPUs (Intel Xeon Platinum 8375C).", "Our DFT code, r²SCAN DFPT Γ-point phonons, permittivity and Born charges with their ground state (8 atoms, 108 k-points, further k-points of its own for the field's response): 11 s on 16 vCPUs (Intel Xeon).", "pydefect, finite-size charge corrections, 16 runs: 2 to 3 s each on 4 vCPUs (Intel Xeon), summing to 33 s.", "Its runs, timed or not, include those on the perfect crystal, and any on an element, but not those behind its hull of competing phases."]}}